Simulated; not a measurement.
{"formula": "Ti2Ge3Si", "space_group": "Pmma", "property": "surface energy and work function", "of": {"face": "(0 0 1)", "termination": "Ge, with Ti at 0.65 Å beneath it as cut", "pattern": "2 of 2 that end so"}, "method": {"name": "r²SCAN on a slab", "program": "dft", "known_error": "In our r²SCAN tests, work functions were 0.2 eV too low on average and up to 0.7 (37 faces of 16 crystals), and five elements' mean surface energies within 21% of measurement; compounds' are untested."}, "notes": ["The surface stress is rough: in our test on one face of a metal, it went from 0.8 to 1.9 N/m with the mesh and the thickness.", "The cut breaks 30.4 Ti–Ge (3.02 Å) and 15.2 Ge–Ge (2.54 Å) bonds per nm², for the two new faces together.", "The slab is bare and stoichiometric. A learned potential (PET-OMat) chose its cut and starting positions, from which r²SCAN relaxed it. A reconstruction may have been missed, and no other thickness was tried."], "values": {"surface_energy_J_per_m2": 1.22, "work_function_eV": 4.21, "tensile_surface_stress_averaged_over_directions_N_per_m": 2.0, "outer_atoms_move_out_from_slab_middle_A": {"Ge": -0.07}}, "structure": {"cell": {"a": 3.639, "b": 3.61, "c": 14.252}, "sites": [["Ti", "2e", 0.25, 0, 0.1079], ["Ti", "2f", 0.25, 0.5, 0.6076], ["Ge", "2e", 0.25, 0, 0.4379], ["Ge", "2e", 0.25, 0, 0.7497], ["Ge", "2f", 0.25, 0.5, 0.9379], ["Si", "2f", 0.25, 0.5, 0.2499]], "relaxed_in": "r²SCAN", "starting_structure": "an ordered model of a disordered alloy, made by putting other elements into a structure from the Materials Project or the Crystallography Open Database and relaxing it with the learned potential PET-OMat", "slab": {"atoms": 12, "thickness_A": 14.3, "surface_cell": {"a": 3.61, "b": 3.64, "gamma": 90.0}}}, "ground_state": {"method": "r²SCAN", "program": "dft", "energy_above_hull_meV_per_atom": 54, "magnetic_order": "none"}, "notes_on_the_results": {"notes": ["Another cut of this face gives 1.21 J/m²."]}, "run_times": {"this_property": ["The learned potential PET-OMat, first guess at the structure, which DFT may not use (12 atoms): 8 s on 4 vCPUs (Intel Xeon).", "The learned potential PET-OMat, screening and relaxations of candidate slabs, 3 runs (at most 112 atoms): from 31 s (1 face) to 1.9 min (13 faces) on 16 vCPUs (Intel Xeon), summing to 3.0 min.", "r²SCAN relaxation in a fixed cell, 5 runs (cell with vacuum): from 9 s (12 atoms, 100 k-points, 4 steps) to 45 s (36 atoms, 30 k-points, 6 steps) on 16 vCPUs (AMD EPYC), summing to 2.3 min.", "r²SCAN single point, 2 runs (12 atoms, 225 k-points, cell with vacuum): 30 s each on 4 vCPUs (AMD EPYC).", "r²SCAN single point, 6 runs: from 14 s (12 atoms, 1,125 k-points) to 40 s (36 atoms, 60 k-points, cell with vacuum) on 16 vCPUs (AMD EPYC), summing to 2.8 min.", "Together these used 2.2 vCPU-hours.", "These runs were for 5 cuts of its faces together."]}}